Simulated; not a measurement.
{"reaction": "[VOF₂(HF)(H₂O)₂]⁺ + e⁻ ⇌ [VF₃(OH)(H₂O)₂]", "what": "Reduction of V(V) with 3 × fluoride, at a net charge of +1, to V(IV), with no proton", "ligand": {"name": "fluoride", "as_a_neutral_molecule": "HF", "SMILES_without_its_movable_protons,_and_with_its_donors_numbered": "[F-:1]"}, "about": "An equilibrium in water at 25 °C and infinite dilution, of the sort that decides what wet etches, cleans and polishes dissolve and keep in solution. A complex here has one central atom, and is given in its lowest form found, with whatever number of bound waters that has. Ions and ligands are crossed to fill series, so many of these species would really precipitate, polymerise or react further, or form too slowly to be seen, and none of that is considered.", "series": ["Reduction of M(V) with 3 × fluoride, at a net charge of +1, to M(IV), with no proton", "Reduction of V(V) with 3 × L, at a net charge of +1, to V(IV), with no proton", "Reduction of V(V) with n × fluoride, at a net charge of +1, to V(IV), with no proton", "Reduction of V(V) with 3 × fluoride, at a net charge of q, to V(IV), with no proton"], "method": {"solvent": "There are two models of the water, both inside a continuum. The fuller one gives each solute 12 explicit outer waters, beyond any that are bound to its centre. The other has no outer waters. The continuum has no hydrogen bonds, and hydrates small or highly charged ions too weakly, so without outer waters a reaction that neutralises charge is often too favourable by many powers of ten.", "structures": "The learned potential OrbMol-v2, with a cheap continuum and corrections from DFT, searched the number of bound waters, the donors, the protons' places, the shape and the conformation. The lowest forms were then relaxed in B3LYP-D4 by PySCF, in C-PCM water with SMD's radii, with def2-SVP on H to F, def2-TZVP on heavier atoms (less the main groups' f functions), and diffuse functions on N, chalcogens and halogens. They were ranked by their free energy in ωB97M-V, the main method, less 8 kJ/mol for each bound water, which is our estimate of its gain from outer waters. The lowest was given outer waters, as were any close second and any likely form with one or two more bound waters, which may last only among outer ones. The lowest of those was then taken, by that method and the potential's vibrations, or by DFT's own where those were in doubt. It's used in every method. The model with no outer waters uses the form from which that cluster was begun, which needn't be its own lowest. Except under its clusters, a species is described below as it is with no outer waters.", "outer_waters": "The learned potential searched about 250 arrangements of the outer waters on that form, and B3LYP-D4 relaxed the whole of the likeliest cluster in which the solute keeps its protons and ligands. Its vibrations are from one-sided differences of DFT's forces, less the potential's estimate of their anharmonic error. A solute X has the chemical potential of X(H₂O)₁₂, less that of (H₂O)₁₂ at a twelfth of the liquid's concentration. One minimum so stands for the liquid's many arrangements. Bound waters may come off as it relaxes, which leaves more than 12 outer ones, and those further ones are subtracted at water's own chemical potential. The solute's conformation isn't searched again among the waters, so it may keep an inner hydrogen bond that they would really open. A free ligand, or an ion with only water's ligands, usually has the mean of two or three independent searches. Any CCSD(T) value with outer waters is ωB97M-V's, plus what CCSD(T) changes in the reaction without them, in which each proton is for this counted as H₃O⁺ less H₂O. There is none if a species has another form among the waters.", "free_energies": "All methods share the terms for nuclear motion: a rigid rotor with B3LYP-D4's unscaled harmonic vibrations, from differences of its forces, with Grimme's free-rotor entropy for modes under about 100 cm⁻¹. Small imaginary wavenumbers, which waters' nearly free turns often give, count as real. The terms include the spin's multiplicity and the symmetry number, which for a complex and its clusters is that of its donors on the nearest ideal polyhedron, halved if it's chiral and its ligand isn't. A linear complex has the whole molecule's, if that is larger. Other forms, conformers and orbital degeneracy aren't counted. Solutes are at 1 mol/L, and water is the pure liquid.", "stand_ins": "So it searched again, with a closed-shell element standing in for the centre, for the outer waters of [VOF₂(HF)(H₂O)₂]⁺. DFT relaxed both results with the real element, and the second was taken if it was clearly lower or a new form.", "energies": "Final energies are single points by PySCF, in the def2-TZVPD basis with density fitting, in SMD's continuum of water at 25 °C, with SMD18's radii for Br and I and at least 2 Å for each metal. Elements past Kr have def2's scalar-relativistic core potentials, and there is no other relativity, no spin–orbit coupling and no counterpoise correction. The second continuum is C-PCM, with 1.2 times the van der Waals radii (1.32 Å for H, and at least 2.4 Å for metals) and no surface tensions. The values in a vacuum are on the same structures. There most ions with two or more negative charges don't bind their last electrons, which only the basis holds in. Open shells are unrestricted. Several fillings of the centre's open shell were tried where its levels lie close.", "water": "With outer waters, a water molecule's chemical potential is the step from (H₂O)₁₂ to (H₂O)₁₃, by the means of about 16 searches of each. Without them, it's that of one molecule in the continuum, at 55.34 mol/L.", "protons": "With outer waters, the proton's chemical potential is calculated, as the step from (H₂O)₁₂ to H⁺(H₂O)₁₂. Without them it isn't calculated: its hydration free energy is −1112.5 kJ/mol, which Tissandier and colleagues derived from measurements (as given by Kelly, Cramer and Truhlar, J. Phys. Chem. B 111, 408).", "electrons": "The electron is at the standard hydrogen electrode, with H₂ gas at 1 bar calculated in the same method.", "properties": "Charges, spins and Wiberg's bond orders are of ωB97M-V's orbitals in SMD, in intrinsic atomic orbitals that are built on the free atoms' Hartree–Fock orbitals. The frontier levels are that calculation's too, where the lowest empty one is often a diffuse state, and the dipole is about the centre of mass.", "tests": "Of 464 species that were searched again with twice the starts, 13 came out over 14 kJ/mol lower with outer waters, which is 2.5 powers of ten in a constant, and 13 as much higher. The largest fall was 25 kJ/mol. Of 925 searches of outer waters on ions that had several, 1 ended over 25 kJ/mol above their middle one, or the lower of two. Such a stray is left out, but wouldn't be noticed in a complex with a ligand, which nearly always has only one. In 189 reactions with no outer waters, ωB97M-V/def2-QZVPPD was 2.9 kJ/mol from the main method on average (4.2% of their free energies' mean size). In 189 reactions with no outer waters, ωB97M-V by Psi4 was 0.9 kJ/mol from the main method on average (1.3% of their free energies' mean size).", "runs": "The runs below include those on rival forms, whose warnings needn't apply to the forms that are used."}, "doubts": ["Some of these results are doubtful; see the notes after them."], "no_value_with_outer_waters": "No cluster of [VOF₂(HF)(H₂O)₂]⁺ lasted in DFT: in 4 attempts, a hydroxide or hydronium ion split off; in 1 attempt, a ligand came off the centre.", "results": [{"model": "with no outer waters", "equation": "[VOF₂(HF)(H₂O)₂]⁺ + e⁻ ⇌ [VF₃(OH)(H₂O)₂]", "known_error": "Against 76 potentials that were measured, or follow from measured constants, ωB97M-V's values with no outer waters were 0.47 V off on average (83% of their mean size), with a mean error of +0.43. The other methods' average misses were: PBE0-D3(BJ) 0.36, r²SCAN-D4 0.27, LC-ωPBE-D3(BJ) 0.44, CCSD(T) 0.29 (on 12). Between like-charged cases that differ only in the ion or the ligand, the 104 changes were off by 29% of their measured mean size, and 99% of the 83 of 0.2 V or more had the right sign. Within one oxidation state, the 46 changes were off by 18% of their measured mean size, and 100% of the 35 of 0.2 V or more had the right sign. The check of ωB97M-V, whose marks were 0.3 V, 50% and 85%, was missed. For the 4 with this case's charges, the mean error was +0.48. Too few have this ion or this ligand to give an error for those.", "standard potential against the hydrogen electrode, in V": {"ωB97M-V": 2.13, "PBE0-D3(BJ)": 1.9, "r²SCAN-D4": 1.46, "LC-ωPBE-D3(BJ)": 1.93}, "agreement": "The 4 methods agree in sign, and span 0.67, or 31% of ωB97M-V's value. They share the structures and the model of the water, whose errors aren't in that spread.", "in_another_continuum": {"ωB97M-V in C-PCM": 2.36}}], "free_energy's_parts_kJ_per_mol, with H₂ as the reductant": {"ωB97M-V energy in a vacuum": 666.9, "ωB97M-V SMD solvation": 258.8, "the protons' cited hydration": -1112.5, "B3LYP-D4 nuclear motion, with spin and symmetry": -18.3, "total with no outer waters": -205.1}, "species": [{"species": "[VOF₂(HF)(H₂O)₂]⁺", "spin": "singlet", "coordination_number": 6, "shape": "distorted octahedral", "opposite_each_other": ["F and H₂O", "F and H₂O", "HF and O"], "bonds_to_the_centre": [{"donor": "F", "B3LYP-D4_lengths_Å": [1.747, 1.753], "ωB97M-V_bond_orders": [0.82, 0.81]}, {"donor": "HF", "B3LYP-D4_lengths_Å": [2.504], "ωB97M-V_bond_orders": [0.07]}, {"donor": "O", "B3LYP-D4_lengths_Å": [1.546], "ωB97M-V_bond_orders": [2.23]}, {"donor": "H₂O", "B3LYP-D4_lengths_Å": [2.007, 2.046], "ωB97M-V_bond_orders": [0.41, 0.35]}], "ωB97M-V_charges_e": {"V": 1.61, "F, on average": -0.44, "HF": 0.05, "H₂O, on average": 0.25, "O": -0.28}, "most_positive_proton": {"on": "F", "ωB97M-V_charge_e": 0.521, "B3LYP-D4_bond_length_Å": 0.941}, "ωB97M-V_levels_eV": {"highest filled": -13.14, "lowest empty": -2.193}, "ωB97M-V_dipole_D": 14.0, "ωB97M-V_SMD_solvation_energy_kJ_per_mol": -386.9, "B3LYP-D4_zero_point_energy_kJ_per_mol": 182.7, "symmetry_number": 1, "searched": {"relaxations by the learned potential": 352, "constitutions ranked by DFT": 20, "forms that DFT began to relax": 7}, "B3LYP-D4_harmonic_wavenumbers_cm⁻¹": "94 114 128 134 141 158 185 228 237 242 276 314 319 350 382 406 442 510 665 687 742 748 1124 1571 1577 3686 3703 3762 3781 3841", "B3LYP-D4_atoms_Å": "V 0.000 0.000 0.000; F 1.371 1.059 0.223; F -0.204 0.266 -1.721; F 1.969 -1.346 -0.762; O 0.535 -1.001 1.656; O -1.188 0.748 0.648; O -0.875 -1.794 -0.446; H -0.142 -1.228 2.320; H -0.714 -2.585 0.100; H -0.895 -2.075 -1.379; H 1.173 -1.738 1.612; H 1.801 -2.152 -1.217"}, {"species": "[VF₃(OH)(H₂O)₂]", "spin": "doublet", "spins_tried": ["doublet"], "ωB97M-V_⟨S²⟩": 0.755, "coordination_number": 6, "shape": "distorted octahedral", "opposite_each_other": ["F and F", "F and H₂O", "H₂O and OH"], "bonds_to_the_centre": [{"donor": "F", "B3LYP-D4_lengths_Å": [1.787, 1.788, 1.806], "ωB97M-V_bond_orders": [0.73, 0.73, 0.71]}, {"donor": "OH", "B3LYP-D4_lengths_Å": [1.8], "ωB97M-V_bond_orders": [0.98]}, {"donor": "H₂O", "B3LYP-D4_lengths_Å": [2.154, 2.22], "ωB97M-V_bond_orders": [0.26, 0.21]}], "ωB97M-V_charges_e": {"V": 1.65, "F, on average": -0.53, "OH": -0.35, "H₂O, on average": 0.14}, "ωB97M-V_spin_on_the_centre": 0.99, "most_positive_proton": {"on": "O", "ωB97M-V_charge_e": 0.44, "B3LYP-D4_bond_length_Å": 0.972}, "ωB97M-V_levels_eV": {"highest filled": -10.514, "lowest empty": -1.017}, "ωB97M-V_dipole_D": 12.41, "ωB97M-V_SMD_solvation_energy_kJ_per_mol": -128.1, "B3LYP-D4_zero_point_energy_kJ_per_mol": 181.6, "symmetry_number": 1, "searched": {"relaxations by the learned potential": 176, "constitutions ranked by DFT": 9, "forms that DFT began to relax": 9}, "other_forms": [{"form": "[VF₃(OH)(H₂O)]", "spin": "doublet", "shape": "trigonal bipyramidal", "donors": {"F": 3, "H₂O": 1, "OH": 1}, "free_energy_above_it_with_no_outer_waters_kJ_per_mol": {"ωB97M-V": 13.9, "PBE0-D3(BJ)": 8.3, "r²SCAN-D4": 16.1, "LC-ωPBE-D3(BJ)": 7.9}}], "B3LYP-D4_harmonic_wavenumbers_cm⁻¹": "57i 88 122 135 156 207 226 228 244 257 277 280 321 403 411 431 576 578 598 608 665 682 803 1573 1574 3732 3740 3751 3814 3826", "B3LYP-D4_atoms_Å": "V 0.000 0.000 0.000; F -1.004 -0.746 1.278; F -0.351 -1.205 -1.299; F 1.507 0.667 -0.692; O -1.185 1.168 -0.687; O 0.435 1.411 1.569; O 1.471 -1.443 0.826; H -1.249 2.003 -0.189; H 1.351 1.733 1.605; H 0.220 1.112 2.468; H 1.274 -1.779 1.716; H 2.388 -1.125 0.862", "its_clusters_with_outer_waters": [{"hydrogen_bonds_given_to_the_outer_waters": 5, "hydrogen_bonds_taken_from_them": 3, "ωB97M-V_charge_on_them_e": 0.27, "B3LYP-D4_bonds_to_the_centre_Å": {"F": [1.785, 1.817, 1.825], "OH": [1.81], "H₂O": [2.079, 2.184]}, "ωB97M-V_chemical_potential_less_that_with_no_outer_waters_kJ_per_mol": -2.2}], "the_first_cluster's_B3LYP-D4_atoms_Å": "V 0.000 0.000 0.000; F -0.891 -0.882 1.271; F -0.439 -1.159 -1.340; F 1.348 0.765 -0.949; O -1.305 1.160 -0.478; O 0.571 1.262 1.550; O 1.603 -1.353 0.605; H -1.135 2.107 -0.214; H 1.507 1.603 1.537; H 0.391 0.910 2.465; H 1.469 -1.689 1.536; H 2.505 -0.934 0.606; O -0.834 3.788 0.033; H -1.008 4.017 0.959; H 0.149 3.889 -0.074; O 1.189 -2.114 3.147; H 0.762 -1.308 3.525; H 2.003 -2.236 3.660; O -3.542 0.820 1.169; H -2.777 0.920 0.555; H -4.038 1.647 1.085; O 5.107 -0.337 -1.843; H 5.436 0.516 -2.165; H 4.250 -0.486 -2.322; O -2.737 0.228 3.732; H -3.026 0.483 2.820; H -3.187 0.849 4.325; O 2.712 6.609 0.133; H 3.677 6.704 0.121; H 2.450 6.924 1.013; O 4.079 -0.227 0.639; H 4.518 -0.254 -0.256; H 4.692 -0.661 1.252; O 3.071 2.169 1.373; H 3.493 2.494 2.182; H 3.553 1.339 1.120; O -0.046 0.232 3.938; H -1.042 0.244 3.918; H 0.215 0.711 4.738; O 1.844 4.007 -0.371; H 2.337 3.397 0.218; H 2.183 4.907 -0.166; O 2.100 -3.150 -1.471; H 1.890 -2.622 -0.666; H 2.906 -3.639 -1.246; O 2.645 -0.816 -2.896; H 2.465 -1.694 -2.483; H 2.145 -0.195 -2.333"}], "notes_on_the_results": {"doubts": ["[VF₃(OH)(H₂O)₂]: Other clusters with outer waters were dropped as DFT relaxed them (in 1 attempt, a hydroxide or hydronium ion split off), so any that lasted may be untypical."]}, "run_times": ["a search by a learned potential (OrbMol-v2, with a cheap continuum), with single points by B3LYP-D4 in C-PCM water in PySCF, 2 runs (3 to 15 atoms): 18 to 185 s each on 8 vCPUs (AMD EPYC).", "relaxation of the likeliest forms by B3LYP-D4 in C-PCM water, in PySCF, 2 runs (12 to 15 atoms): 229 to 434 s each on 8 vCPUs (AMD EPYC).", "a search by a learned potential (OrbMol-v2, with a cheap continuum), with single points and forces by B3LYP-D4 in C-PCM water in PySCF, 2 runs (12 to 15 atoms): 233 to 274 s each on 8 vCPUs (AMD EPYC).", "relaxation of the likeliest forms by B3LYP-D4 in C-PCM water, in PySCF (3 atoms): 17 s on 4 vCPUs (AMD EPYC).", "vibrations by B3LYP-D4 in C-PCM water, in PySCF, 4 runs (2 to 12 atoms): 5 to 320 s each on 4 vCPUs (AMD EPYC, Intel Xeon).", "def2-TZVPD single points in PySCF, in four functionals in SMD water, and in ωB97M-V also in C-PCM and a vacuum, 9 runs (2 to 12 atoms): 5 to 358 s each on 4 vCPUs (AMD EPYC, Intel Xeon).", "a search for forms with more bound waters by a learned potential (OrbMol-v2, with a cheap continuum), with single points by B3LYP-D4 in C-PCM water in PySCF (15 atoms): 35 s on 8 vCPUs (Intel Xeon).", "a search of outer waters by a learned potential (OrbMol-v2, with a cheap continuum), 3 runs (48 to 51 atoms): 665 to 1,021 s each on 32 vCPUs (AMD EPYC, Intel Xeon).", "relaxation with outer waters by B3LYP-D4 in C-PCM water, in PySCF, 5 runs (48 to 51 atoms): 447 to 1,541 s each on 16 vCPUs (AMD EPYC, Intel Xeon).", "a search of outer waters by a learned potential (OrbMol-v2, with a cheap continuum), with a closed-shell stand-in for the centre, 2 runs (48 to 51 atoms): 1,330 to 1,452 s each on 32 vCPUs (AMD EPYC).", "vibrations by B3LYP-D4 in C-PCM water, in PySCF (12 atoms): 150 s on 16 vCPUs (Intel Xeon).", "vibrations with outer waters by B3LYP-D4 in C-PCM water, in PySCF, 2 runs (48 atoms): 2,224 to 2,296 s each on 32 vCPUs (AMD EPYC, Intel Xeon).", "def2-TZVPD single points in PySCF, in three functionals in SMD water (48 atoms): 1,042 s on 16 vCPUs (AMD EPYC).", "relaxation by B3LYP-D4 in C-PCM water, in PySCF (2 atoms): 17 s on 4 vCPUs (AMD EPYC)."]}